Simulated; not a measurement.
{"formula": "La10S19", "space_group": "P4_2/n", "property": "surface energy and band edges", "of": {"face": "(1 0 0)", "terminations": ["half a plane of La2S2, with S at 0.32 Å, S at 0.57 Å, La2S2 at 0.93 Å, S at 1.40 Å, La2S3 at 1.86 Å, S at 2.32 Å, La2S2 at 2.78 Å, S at 3.14 Å, S at 3.39 Å, La2S2 at 3.69 Å, S at 3.87 Å, S at 4.42 Å and La2S2 at 4.60 Å beneath it as cut", "half a plane of La2S2, with S at 0.21 Å, S at 0.75 Å, La2S2 at 0.94 Å, S at 1.23 Å, S at 1.49 Å, La2S2 at 1.85 Å, S at 2.31 Å, La2S3 at 2.77 Å, S at 3.23 Å, La2S2 at 3.69 Å, S at 4.06 Å, S at 4.31 Å and La2S2 at 4.60 Å beneath it as cut"]}, "method": {"name": "r²SCAN on a slab", "program": "dft"}, "notes": ["The cut leaves half of one plane on each side, and a face that ends in a whole plane can have very different values.", "The cut breaks 18.0 La–S (2.91 to 3.24 Å) and 0.7 S–S (2.13 Å) bonds per nm², besides 0.7 La–La (4.03 Å) contacts, for the two new faces together.", "The slab's two sides differ, so its energy and stress are their means, and any pair of numbers is in the order of the terminations.", "The slab is bare and stoichiometric. A learned potential (PET-OMat) chose its cut."], "caution": "Some of these results are doubtful; see the notes after them.", "values": {"mean_surface_energy_J_per_m2": null, "ionisation_energy_eV": null, "electron_affinity_eV": null}, "structure": {"origin_choice": 2, "cell": {"a": 9.164, "c": 16.39}, "sites": [["La", "4e", 0.75, 0.25, 0.113], ["La", "8g", 0.041, 0.1519, 0.3769], ["La", "8g", 0.0562, 0.1465, 0.8986], ["S", "2a", 0.25, 0.25, 0.25], ["S", "4e", 0.75, 0.25, 0.4329], ["S", "8g", 0.0299, 0.6998, 0.2511], ["S", "8g", 0.0485, 0.1509, 0.0754], ["S", "8g", 0.0537, 0.148, 0.5619], ["S", "8g", 0.0822, 0.6098, 0.75]], "relaxed_in": "r²SCAN", "starting_structure": "a calculated one from the Materials Project", "slab": {"atoms": 174, "thickness_A": 27.5, "surface_cell": {"a": 9.16, "b": 16.39, "gamma": 90.0}}}, "ground_state": {"method": "r²SCAN", "program": "dft", "energy_above_hull_meV_per_atom": 0, "magnetic_order": "none"}, "notes_on_the_results": {"notes": ["As cut, the slab has an electric field inside, from a polar cut or from charge that passes between its sides, and it wasn't relaxed. Another termination of this face needn't have one. Such a field tilts a slab's levels, and makes its energy depend on its thickness. So its figures are unreliable, and none is given as a value.", "The remaining notes are on the crystal's structure and ground state.", "At its size, the gap in r²SCAN is typically 20 to 40% too narrow, by our tests, and can be under half the real one."], "on_the_method": {"known_error": "None applies, since it gives no value."}}, "run_times": {"this_property": ["The learned potential PET-OMat, first guess at the structure, which DFT may not use (58 atoms): 9 s on 4 vCPUs (AMD EPYC).", "The learned potential PET-OMat, screening and relaxations of candidate slabs, 4 runs: from 2.1 min (at most 128 atoms, 1 face) to 12 min (at most 200 atoms, 7 faces) on 16 vCPUs (AMD EPYC), summing to 25 min.", "r²SCAN relaxation in a fixed cell, 8 runs (cell with vacuum): from 56 s (58 atoms, 9 k-points, 4 steps) to 10 min (174 atoms, 6 k-points, 5 steps) on 16 vCPUs (Intel Xeon), summing to 37 min.", "r²SCAN single point, 18 runs: from 7 s (58 atoms, 4 k-points, cell with vacuum) to 15 min (174 atoms, 8 k-points, cell with vacuum) on 16 vCPUs, summing to 62 min.", "r²SCAN single point, 2 runs (174 atoms, 24 k-points, cell with vacuum): 20 to 25 min each on 32 vCPUs (Intel Xeon).", "r²SCAN single point with band energies, 6 runs: from 19 s (58 atoms, 18 k-points, bands at 1 k-point) to 16 min (174 atoms, 8 k-points, bands at 10 k-points, cell with vacuum) on 16 vCPUs (Intel Xeon), summing to 42 min.", "HSE06 single point (58 atoms, 4 k-points): 62 s on 32 vCPUs (Intel Xeon).", "HSE06 single point, 4 runs (cell with vacuum): from 2.9 min (58 atoms, 4 k-points) to 15 min (116 atoms, 2 k-points) on 16 vCPUs (Intel Xeon), summing to 38 min.", "Together these used 79 vCPU-hours.", "These runs were for 6 cuts of its faces together."]}}